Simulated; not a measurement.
{"formula": "Cs2CuAuH6", "space_group": "I4/mmm", "property": "orbital make-up of the electronic states", "method": {"name": "r²SCAN, with Löwdin's projections of the states", "program": "our DFT code", "known_error": "In our tests on 61 crystals, our DFT code and VASP agreed within 0.05 eV on a centre and 1 point on a share nine times in ten, but another choice of orbitals often changes a share by 10 to 60% of itself, and typically moves a centre by 0.1 eV, or by 0.3 for an early metal's d and 0.7 for a metal's p."}, "notes": ["Our DFT code projects the states on free atoms' orbitals, made orthogonal by Löwdin's method, and our own script averages over energy, so counts and shares are approximate.", "A shell's centre is the mean energy of the middle 80% of its filled states, over all its element's atoms, and its marks are the means around their 10% and 90% points. Its count includes its share of the bonds, so a formally empty shell has one too.", "Energies are from the valence-band top, and states are counted down to −12 eV, or −17 for Cs 5p. A shell may have gaps between its marks, so its centre is a mean and needn't be a level. Weight in a distant band can pull a mark far out, and the centre too.", "The shares of the highest filled and the lowest empty state are means over any states that are degenerate with them. Those within 0.3 eV can differ, since a flatter band nearby can outweigh that state.", "The empty d shell of Cs isn't projected on, so the other atoms' shares take in part of that weight.", "These states are calculated without spin–orbit coupling, which would split Au 5d and Cs 5p.", "The remaining notes are on the crystal's structure and ground state.", "The gap in r²SCAN is typically 20 to 30% too narrow, by our tests."], "caution": "Some of these results are doubtful; see the notes after them.", "values": {"filled_shells": {"Cs 5p": {"electrons_per_atom": 6.0, "centre_eV": -8.34, "lower_mark_eV": -8.7, "upper_mark_eV": -7.6}, "Cu 3d": {"electrons_per_atom": 9.8, "centre_eV": -0.92, "lower_mark_eV": -1.9, "upper_mark_eV": -0.5}, "Au 5d": {"electrons_per_atom": 9.5, "centre_eV": -4.65, "lower_mark_eV": -7.2, "upper_mark_eV": -3.6}, "H 1s": {"electrons_per_atom": 1.4, "centre_eV": -3.22, "lower_mark_eV": -7.3, "upper_mark_eV": -1.4}}, "shares_within_0.3_eV_of_the_valence_band_top_percent": {"Cu 3d": 54, "H 1s": 23, "Au 5d": 1, "the rest": 23}, "shares_within_0.3_eV_of_the_conduction_band_bottom_percent": {"H 1s": 40, "Au 5d": 10, "Cu 3d": 2, "the rest": 48}, "shares_of_the_highest_filled_state_percent": {"Cu 3d": 51, "H 1s": 27, "the rest": 22}, "shares_of_the_lowest_empty_state_percent": {"H 1s": 29, "Au 5d": 7, "Cu 3d": 2, "the rest": 62}}, "structure": {"cell": {"a": 6.143, "c": 9.498}, "sites": [["Cs", "4d", 0, 0.5, 0.25], ["Cu", "2a", 0, 0, 0], ["Au", "2b", 0, 0, 0.5], ["H", "4e", 0, 0, 0.1617], ["H", "8h", 0.3106, 0.3106, 0]], "relaxed_in": "r²SCAN", "starting_structure": "a calculated one, made by putting other elements into a structure from the Materials Project or the Crystallography Open Database and relaxing it with the learned potential PET-OMat"}, "ground_state": {"method": "r²SCAN", "program": "our DFT code", "energy_above_hull_meV_per_atom": 51, "magnetic_order": "none"}, "notes_on_the_results": {"notes": ["The highest energy at which Cs 5p holds most of the states is −7.97 eV, and the next band begins 0.65 eV above that.", "The rest of the states lies in shells that aren't named, such as most elements' outer s, or in no orbital, as between the atoms. At the conduction-band bottom it is so large that the named shells are a poor description. Most metals' empty p shells aren't projected on, so their neighbours' counts and shares take in part of that weight."]}, "run_times": {"this_property": ["Our DFT code, r²SCAN single point with density of states (10 atoms, 6×6×6 k-mesh, 12×12×12 k-mesh for the density of states): 19 s on 16 vCPUs (Intel Xeon)."]}}